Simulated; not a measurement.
{"formula": "RbHg3F9", "space_group": "P6/mmm", "property": "Bader charges", "method": {"name": "r²SCAN, with Bader's analysis of the density", "program": "our DFT code", "known_error": "In our tests on over 100 crystals, our DFT code's and VASP's mean charges of an element differed by 0.01 e in the median, and by about 0.3 e at most, in perchlorates, where our DFT code's match a calculation with all the electrons."}, "notes": ["A Bader charge is not an oxidation state: in a salt it's usually smaller, and in an alloy it also counts how the atoms share the space.", "Our own script averages the atoms' charges, and gives any maximum of the density on a bond between two like atoms of a non-metal or metalloid to those atoms.", "Electrons between the atoms, as in an electride, count as an atom's unless the density has a maximum there.", "The values leave out spin–orbit coupling."], "caution": "The crystal's structure or ground state is in some doubt; see the notes after the results.", "structure": {"cell": {"a": 8.181, "c": 4.285}, "sites": [["Rb", "1a", 0, 0, 0], ["Hg", "3g", 0.5, 0, 0.5], ["F", "3f", 0.5, 0, 0], ["F", "6m", 0.1936, 0.3872, 0.5]], "relaxed_in": "r²SCAN", "starting_structure": "a calculated one from the Alexandria database"}, "values": {"mean_charges_e": {"Rb": 0.96, "Hg": 1.56, "F": -0.63}, "mean_basin_volumes_Å3": {"Rb": 33.5, "Hg": 16.6, "F": 17.1}}, "ground_state": {"method": "r²SCAN", "program": "our DFT code", "energy_above_hull_meV_per_atom": 62, "magnetic_order": "none"}, "notes_on_the_results": {"notes": ["The basins leave out 5% of the cell, where the density is under 0.001 electrons per bohr³.", "The remaining notes are on the crystal's structure and ground state.", "By the formula's charges, there are holes on its Hg or its anions, which r²SCAN may spread too far. So the real crystal may have moments or a gap, as most other salts with such holes do in our calculations."]}, "run_times": {"this_property": ["Our DFT code, r²SCAN single point with Bader charges (13 atoms, 432 k-points): 20 s on 4 vCPUs (Intel Xeon)."]}}